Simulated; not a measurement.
{"formula": "Ba6Ga5N", "space_group": "R-3c", "property": "orbital make-up of the electronic states", "method": {"name": "r²SCAN, with Löwdin's projections of the states", "program": "our DFT code", "known_error": "In our tests on 61 crystals, our DFT code and VASP agreed within 0.05 eV on a centre and 1 point on a share nine times in ten, but another choice of orbitals often changes a share by 10 to 60% of itself, and typically moves a centre by 0.1 eV, or by 0.3 for an early metal's d and 0.7 for a metal's p."}, "notes": ["Our DFT code projects the states on free atoms' orbitals, made orthogonal by Löwdin's method, and our own script averages over energy, so counts and shares are approximate.", "A shell's centre is the mean energy of the middle 80% of its filled states, over all its element's atoms, and its marks are the means around their 10% and 90% points. Its count includes its share of the bonds, so a formally empty shell has one too.", "What a shell has below the lowest energy that is counted, as in the 2s bands of N, O and F, is left out, so its count can be short.", "Energies are from the Fermi level, and states are counted down to −12 eV, or −17 for Ba 5p and Ga 4s. A shell may have gaps between its marks, so its centre is a mean and needn't be a level. Weight in a distant band can pull a mark far out, and the centre too.", "Densities of states are of both spins, and are converged to about 5%, except beside narrow peaks and in dips. Those at the Fermi level are averaged over about 0.1 eV, so beside a steep edge they take in its tail.", "The rest of the states lies in shells that aren't named, such as most elements' outer s, or in no orbital, as between the atoms. Most metals' empty p shells aren't projected on, so their neighbours' counts and shares take in part of that weight.", "The empty d shell of Ba is projected on for the shares, and not for the counts.", "The d shell of Ba is wide enough to take in part of the neighbours' states, so its weight at the Fermi level can be too high.", "These states are calculated without spin–orbit coupling, which would split Ba 5p."], "structure": {"cell": {"a": 7.904, "c": 41.942}, "sites": [["Ba", "36f", 0.0082, 0.4426, 0.2025], ["Ga", "12c", 0, 0, 0.1983], ["Ga", "18e", 0.8002, 0, 0.25], ["N", "6b", 0, 0, 0]], "relaxed_in": "r²SCAN", "starting_structure": "a calculated one from the Materials Project"}, "values": {"filled_shells": {"Ba 5p": {"electrons_per_atom": 5.9, "centre_eV": -14.11, "lower_mark_eV": -14.7, "upper_mark_eV": -13.5}, "Ga 4s": {"electrons_per_atom": 1.3, "centre_eV": -5.61, "lower_mark_eV": -9.1, "upper_mark_eV": -3.0}, "Ga 4p": {"electrons_per_atom": 2.6, "centre_eV": -1.82, "lower_mark_eV": -6.0, "upper_mark_eV": -0.6}, "N 2p": {"electrons_per_atom": 4.7, "centre_eV": -2.1, "lower_mark_eV": -2.3, "upper_mark_eV": -1.5}}, "states_at_the_fermi_level_per_eV_per_atom": 0.55, "mean_states_per_eV_per_atom_in_ranges_from_the_fermi_level": {"−1.5 to 0 eV": 0.6, "−0.3 to 0 eV": 0.54, "0 to 0.3 eV": 0.58, "0 to 1.5 eV": 0.62}, "shares_at_the_fermi_level_percent": {"Ba 5d": 59, "Ga 4p": 32, "N 2p": 1, "Ga 4s": 1, "the rest": 7}, "states_at_the_fermi_level_per_eV_per_atom_of_its_element": {"Ba 5d": 0.64, "Ga 4s": 0.014, "Ga 4p": 0.42, "N 2p": 0.092}}, "ground_state": {"method": "r²SCAN", "program": "our DFT code", "energy_above_hull_meV_per_atom": 0, "magnetic_order": "none"}, "notes_on_the_results": {"notes": ["Within 1.5 eV of the Fermi level the density of states, per eV and atom and averaged over about 0.1 eV, is highest (1.26) at −1.05 eV. It stays above half of that from −1.63 to −0.73 eV. Unaveraged, it is under 0.002, as in a gap or a very light band, from about −0.62 to −0.37 eV."]}, "run_times": {"this_property": ["Our DFT code, r²SCAN single point with density of states, 2 runs (24 atoms, 6×6×6 k-mesh, 10×10×10 k-mesh for the density of states): 1.9 to 2.3 min each on 16 vCPUs (AMD EPYC).", "Of these, the runs added for the analysis of the shells (methods run: r²SCAN) used 31 vCPU-minutes.", "Of these, the runs added for the analysis of the Fermi level (methods run: r²SCAN) used 37 vCPU-minutes.", "A calculation may also rest on runs that weren't added for it."]}}